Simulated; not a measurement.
{"formula": "Co3O4", "space_group": "Fd-3m", "property": "lattice thermal conductivity", "of": {"temperature_K": 300}, "method": {"name": "the phonons' Boltzmann equation with three-phonon, four-phonon and isotope scattering but none by spins, and wave-like tunnelling between branches, on forces from r²SCAN+U", "program": "The DFT code, phono3py 4.13 and FourPhonon 1.3, with our own scripts for the force constants", "known_error": "In our test of r²SCAN near 300 K on 44 crystals that are bonded in three dimensions, it lay typically 13% above single crystals' measured values and 50% above polycrystals', and one in ten was off by a factor of 2. None of those was a metal or a magnet, or held hydrogen."}, "notes": ["The conductivity is a mean over directions, for the perfect lattice as it is at 0 K, whether or not that survives to this temperature.", "The force constants were fitted to the forces in 22 randomly displaced supercells, with Born charges found by perturbation theory with PBEsol+U, on the crystal as relaxed in that, with a U of 3.32 eV on Co.", "The strongest bonds set the cubic forces' share, which says little of a loosely held atom.", "The carriers' medians are weighted by the heat that each mode carries, and that of the free path needn't be the product of the other two. These medians follow whichever modes still carry the heat, so more scattering can raise them.", "Branches are counted from the lowest at each wavevector.", "The phonons' mesh has 729 wavevectors, and a listed mode's share of the heat is that of all its equivalent wavevectors together. The modes nearest Γ also stand for the longer waves that the mesh misses, so their shares, and those of the lowest frequencies, depend on the mesh.", "Tunnelling between branches is in the conductivity, and is left out of the shares of the heat and of the medians.", "An element's sites are numbered in the order in which the structure lists them.", "The heat capacity and the diffusivity too are the vibrations' alone.", "Wavevectors q are in the reciprocal axes of the conventional cell.", "The remaining notes are on the crystal's structure and ground state.", "In our tests on oxides, the gap in r²SCAN with a U missed measured ones by 0.5 eV on average, and was about as often too wide as too narrow.", "r²SCAN+U can choose the wrong magnetic order, or give one to a crystal that really has none."], "values": {"conductivity_W_per_m_K": 67, "isotopically_pure_conductivity_W_per_m_K": 67, "conductivity_in_100_nm_grains_W_per_m_K": 26, "frequency_below_which_heat_is_carried_in_100_nm_grains_cm-1": {"50%": 144, "90%": 320}, "percent_of_heat_by_the_lowest_three_branches_in_100_nm_grains": 60, "lattice_thermal_diffusivity_mm2_per_s": 22, "isochoric_heat_capacity_MJ_per_m3_K": 3.04, "heat_carriers": {"median_free_path_nm": 190, "median_speed_km_per_s": 4.0, "median_lifetime_ps": 46, "percent_of_heat_capacity_that_carries_half_the_heat": 1.3}, "frequency_below_which_heat_is_carried_cm-1": {"50%": 99, "90%": 260}, "percent_of_heat_by_frequency_cm-1": {"0 to 50": 14, "50 to 100": 37, "100 to 150": 28, "150 to 200": 6, "200 to 250": 4, "250 to 300": 6, "300 to 350": 3, "over 350": 3}, "percent_of_heat_by_branch": {"1": 23, "2": 33, "3": 25, "4": 1, "5": 1, "6": 1, "7 to 42": 15}, "modes_that_carry_the_most_heat": [{"branch": 3, "at": "q = (1/9, 1/9, 1/9)", "equivalent_wavevectors": 8, "frequency_cm-1": 61, "speed_km_per_s": 7.6, "lifetime_ps": 130, "percent_of_heat": 7.2}, {"branch": 3, "at": "q = (1/3, 1/9, 1/9)", "equivalent_wavevectors": 24, "frequency_cm-1": 110, "speed_km_per_s": 7.0, "lifetime_ps": 46, "percent_of_heat": 4.3}, {"branch": 2, "at": "q = (1/9, 1/9, 1/9)", "equivalent_wavevectors": 8, "frequency_cm-1": 29, "speed_km_per_s": 3.6, "lifetime_ps": 270, "percent_of_heat": 3.4}, {"branch": 1, "at": "q = (1/9, 1/9, 1/9)", "equivalent_wavevectors": 8, "frequency_cm-1": 29, "speed_km_per_s": 3.6, "lifetime_ps": 270, "percent_of_heat": 3.4}, {"branch": 2, "at": "q = (1/3, 1/9, 1/9)", "equivalent_wavevectors": 24, "frequency_cm-1": 62, "speed_km_per_s": 4.1, "lifetime_ps": 94, "percent_of_heat": 3.0}, {"branch": 3, "at": "q = (2/9, 2/9, 0)", "equivalent_wavevectors": 12, "frequency_cm-1": 96, "speed_km_per_s": 7.1, "lifetime_ps": 56, "percent_of_heat": 3.0}, {"branch": 2, "at": "q = (2/9, 0, 0)", "equivalent_wavevectors": 6, "frequency_cm-1": 40, "speed_km_per_s": 4.3, "lifetime_ps": 240, "percent_of_heat": 2.9}, {"branch": 1, "at": "q = (2/9, 0, 0)", "equivalent_wavevectors": 6, "frequency_cm-1": 40, "speed_km_per_s": 4.3, "lifetime_ps": 240, "percent_of_heat": 2.9}], "heat_capacity_weighted_anharmonic_linewidth_percent_of_frequency": 0.32, "cubic_forces_at_classical_thermal_displacements_percent_of_harmonic": 14, "four_phonon_percent_of_heat_carrying_phonons_scattering": 3, "tunnelling_percent_of_conductivity": 1}, "measured": ["Measured: thermal conductivity 12.8 W/(m K)."], "structure": {"origin_choice": 2, "cell": {"a": 8.085}, "sites": [["Co", "8a", 0.125, 0.125, 0.125], ["Co", "16d", 0.5, 0.5, 0.5], ["O", "32e", 0.2639, 0.2639, 0.2639]], "relaxed_in": "r²SCAN+U (U = 2.3 eV on Co)", "starting_structure": "a calculated one from the Materials Project"}, "ground_state": {"method": "r²SCAN+U", "program": "dft", "energy_above_hull_meV_per_atom": 0, "magnetic_order": "antiferromagnetic"}, "notes_on_the_results": {"notes": ["The forces are those of the antiferromagnetic state that was calculated, at 0 K. Its spins or orbitals then have less symmetry than the crystal, so the fit averages the force constants over their domains, and misses the harmonic forces by 1.3%. Heat that the spins carry is left out, and so is their scattering of phonons. That scattering would lower the lattice's part, above all where the spins are disordered. In our test at 300 K, MnF₂, MnO and MnTe, and NiO and Fe₂O₃ with a U, came out at 0.7 to 1.4 times their measured conductivities, but Cr₂O₃ at 3.4 times.", "The conductivity would be 3% higher without four-phonon scattering, and 1% lower in the relaxation-time approximation.", "Our own correction for the longest sound waves, which phono3py's mesh samples poorly, gives 12% of the conductivity.", "The grains' walls are taken to scatter every phonon. The conductivity in grains includes 0.57 W/(m K) of tunnelling, which was calculated again with the walls' scattering added to the modes' widths.", "By the fitted force constants, the lowest optical mode at Γ is 202 cm⁻¹, with 92% of its kinetic energy on Co (92% on Co1); and the lowest mode of the waves that double the cell, at L, is 112 cm⁻¹, moving the atoms mostly across the wavevector, with 73% of its kinetic energy on Co (50% on Co2 and 23% on Co1) and 27% on O. A mode can be low because its atoms are heavy, so these shares needn't show which atom is held most loosely.", "A separate calculation of its harmonic spectrum, by frozen waves, found no imaginary mode at its own wavevectors.", "The remaining notes are on the crystal's structure and ground state.", "The crystal's relaxation began in space group Imma with 14 atoms in the primitive cell, and ended within 0.03 Å of the higher symmetry of space group Fd-3m."]}, "run_times": {"this_property": ["Drawing of randomly displaced supercells: 1 s on 4 vCPUs (AMD EPYC).", "r²SCAN+U single point, 26 runs (spin-polarised): from 88 s (84 atoms, 2×2×2 k-mesh) to 21 min (140 atoms, 2×2×2 k-mesh) on 16 vCPUs, summing to 3.7 h.", "PBEsol+U single point, 2 runs (28 atoms, 32 k-points, spin-polarised): 19 to 35 s each on 4 vCPUs (Intel Xeon).", "PBEsol+U single point (28 atoms, 200 k-points, spin-polarised): 16 s on 16 vCPUs (Intel Xeon).", "PBEsol+U search for the lowest filling of the orbitals (28 atoms, 16 k-points, spin-polarised, light settings): 1.8 min on 4 vCPUs (Intel Xeon).", "PBEsol+U relaxation (28 atoms, 32 k-points, spin-polarised, 5 steps): 22 s on 16 vCPUs (Intel Xeon).", "PBEsol+U single point with band energies, 3 runs (28 atoms, 200 k-points, spin-polarised): from 28 s (bands at 46 k-points) to 29 s (bands at 19 k-points) on 16 vCPUs (Intel Xeon), summing to 85 s.", "PBEsol+U DFPT permittivity and Born charges with their ground state (28 atoms, 64 k-points, further k-points of its own for the field's response, spin-polarised): 3.1 min on 16 vCPUs (Intel Xeon).", "phono3py and FourPhonon, phonon Boltzmann transport with three-phonon scattering and randomly sampled four-phonon processes, after a fit of force constants to given forces (14 atoms, 729 three-phonon q-points): 1.7 min on 16 vCPUs (AMD EPYC).", "Together these used 62 vCPU-hours."]}}